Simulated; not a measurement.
{"formula": "Ca3CdCl8", "space_group": "R-3m", "property": "Bader charges", "method": {"name": "r²SCAN+rVV10, with Bader's analysis of the density", "program": "our DFT code", "known_error": "In our tests on over 100 crystals, our DFT code's and VASP's mean charges of an element differed by 0.01 e in the median, and by about 0.3 e at most, in perchlorates, where our DFT code's match a calculation with all the electrons."}, "notes": ["Sites are numbered by element in the order of the structure's list, and are given only where an element's atoms differ by 0.05 e or more.", "A Bader charge is not an oxidation state: in a salt it's usually smaller, and in an alloy it also counts how the atoms share the space.", "Our own script averages the atoms' charges, and gives any maximum of the density on a bond between two like atoms of a non-metal or metalloid to those atoms.", "The remaining notes are on the crystal's structure and ground state.", "The gap of a halide in r²SCAN+rVV10 is typically 25 to 35% too narrow, by our tests."], "structure": {"cell": {"a": 8.059, "c": 17.075}, "sites": [["Ca", "9d", 0.5, 0, 0.5], ["Cd", "3b", 0, 0, 0.5], ["Cl", "6c", 0, 0, 0.2483], ["Cl", "18h", 0.1617, 0.8383, 0.5823]], "relaxed_in": "r²SCAN+rVV10", "starting_structure": "a calculated one from the Alexandria database"}, "values": {"mean_charges_e": {"Ca": 1.6, "Cd": 1.23, "Cl": -0.75}, "charges_of_unlike_sites_e": {"Cl1": -0.79, "Cl2": -0.74}, "mean_basin_volumes_Å3": {"Ca": 13.1, "Cd": 16.1, "Cl": 32.6}}, "ground_state": {"method": "r²SCAN+rVV10", "program": "our DFT code", "energy_above_hull_meV_per_atom": 31, "magnetic_order": "none"}, "run_times": {"this_property": ["Our DFT code, r²SCAN+rVV10 single point with Bader charges (12 atoms, 5×5×5 k-mesh): 32 s on 4 vCPUs (Intel Xeon)."]}}